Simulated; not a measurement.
{"formula": "LiMnInI4", "space_group": "P2_1/m", "property": "Bader charges", "method": {"name": "r²SCAN+U+rVV10 (U = 1.7 eV on Mn), with Bader's analysis of the density", "program": "our DFT code", "known_error": "In our tests on over 100 crystals, our DFT code's and VASP's mean charges of an element differed by 0.01 e in the median, and by about 0.3 e at most, in perchlorates, where our DFT code's match a calculation with all the electrons."}, "notes": ["A Bader charge is not an oxidation state: in a salt it's usually smaller, and in an alloy it also counts how the atoms share the space.", "Our own script averages the atoms' charges, and gives any maximum of the density on a bond between two like atoms of a non-metal or metalloid to those atoms.", "The values leave out spin–orbit coupling.", "The remaining notes are on the crystal's structure and ground state.", "In our tests on five chlorides and bromides, the gap in r²SCAN with a U was up to 1.5 eV too narrow.", "With spin–orbit coupling a gap in r²SCAN+U+rVV10 is usually too narrow, so it needn't be nearer the real one than the gap without.", "r²SCAN+U+rVV10 can choose the wrong magnetic order, or give one to a crystal that really has none."], "caution": "The crystal's structure or ground state is in some doubt; see the notes after the results.", "values": {"mean_charges_e": {"Li": 0.9, "Mn": 1.16, "In": 0.68, "I": -0.68}, "mean_basin_volumes_Å3": {"Li": 4.3, "Mn": 16.1, "In": 32.4, "I": 50.5}}, "structure": {"cell": {"a": 7.035, "b": 8.157, "c": 9.099, "beta": 102.43}, "sites": [["Li", "2e", 0.2015, 0.25, 0.3442], ["Mn", "2e", 0.7133, 0.25, 0.3324], ["In", "2e", 0.3156, 0.25, 0.9498], ["I", "2e", 0.0072, 0.25, 0.5774], ["I", "2e", 0.8901, 0.25, 0.0919], ["I", "4f", 0.4472, 0.0014, 0.2711]], "relaxed_in": "r²SCAN+U+rVV10 (U = 1.7 eV on Mn)", "starting_structure": "a calculated one from the Alexandria database"}, "ground_state": {"method": "r²SCAN+U+rVV10", "program": "our DFT code", "energy_above_hull_meV_per_atom": 69, "magnetic_order": "antiferromagnetic"}, "notes_on_the_results": {"notes": ["The remaining notes are on the crystal's structure and ground state.", "The crystal's relaxation moved far from the starting structure."]}, "run_times": {"this_property": ["Our DFT code, r²SCAN+U+rVV10 single point with Bader charges (14 atoms, 72 k-points, spin-polarised): 68 s on 16 vCPUs (Intel Xeon)."]}}